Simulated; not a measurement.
{"formula": "Pt4Cu3Ge", "space_group": "I4/mmm", "property": "Bader charges", "method": {"name": "r²SCAN, with Bader's analysis of the density", "program": "our DFT code", "known_error": "In our tests on over 100 crystals, our DFT code's and VASP's mean charges of an element differed by 0.01 e in the median, and by about 0.3 e at most, in perchlorates, where our DFT code's match a calculation with all the electrons."}, "notes": ["A Bader charge is not an oxidation state: in a salt it's usually smaller, and in an alloy it also counts how the atoms share the space.", "Our own script averages the atoms' charges, and gives any maximum of the density on a bond between two like atoms of a non-metal or metalloid to those atoms.", "Electrons between the atoms, as in an electride, count as an atom's unless the density has a maximum there.", "The values leave out spin–orbit coupling."], "values": {"mean_charges_e": {"Pt": -0.49, "Cu": 0.4, "Ge": 0.78}, "mean_basin_volumes_Å3": {"Pt": 17.1, "Cu": 10.1, "Ge": 11.2}}, "structure": {"cell": {"a": 3.998, "c": 13.744}, "sites": [["Pt", "8g", 0, 0.5, 0.1233], ["Cu", "2a", 0, 0, 0], ["Cu", "4e", 0, 0, 0.2489], ["Ge", "2b", 0, 0, 0.5]], "relaxed_in": "r²SCAN", "starting_structure": "a calculated one from the Alexandria database"}, "ground_state": {"method": "r²SCAN", "program": "our DFT code", "energy_above_hull_meV_per_atom": 6, "magnetic_order": "none"}, "run_times": {"this_property": ["Our DFT code, r²SCAN single point with Bader charges (8 atoms, 800 k-points): 35 s on 4 vCPUs (AMD EPYC)."]}}